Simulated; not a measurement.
{"formula": "Mo2GaC", "space_group": "P6_3/mmc", "property": "core-level shift in X-ray photoemission", "of": {"line": "Mo 3d", "reference": "molybdenum, in space group 229"}, "method": {"name": "r²SCAN without spin–orbit coupling, with a core electron lifted to the Fermi level on one atom in a supercell of 72 atoms, and the valence electrons relaxed (ΔSCF). Our own script subtracts the reference crystal's result", "program": "VASP 6.6.1", "known_error": "In our tests on 43 lines of metals it missed the measured shifts by 0.3 eV on average, and Pd's and Pt's in intermetallics were about 0.6 too high."}, "notes": ["A positive shift is a higher binding energy than the reference's. The initial-state part is from the level's depth in the ground state, and the screening part is positive where the hole is screened less well than in the reference. Satellites, vibrations and surfaces are left out.", "The level's depth is from the crystal's own cell, and the screening part from two runs of the supercell with the same settings, with the hole and without. There the hole's atom is a species of its own, and the others may have softer PAW files.", "The reference was calculated at its measured structure."], "values": {"binding_energy_from_the_fermi_level_eV": 227.96, "binding_energy_shift_eV": 0.06, "initial_state_part_eV": 0.29, "screening_part_eV": -0.23, "counted_from": "the Fermi level", "reference_counted_from": "the Fermi level"}, "structure": {"cell": {"a": 3.056, "c": 13.09}, "sites": [["Mo", "4f", "1/3", "2/3", 0.5889], ["Ga", "2c", "1/3", "2/3", 0.25], ["C", "2a", 0, 0, 0]], "relaxed_in": "r²SCAN", "starting_structure": "a calculated one from the Materials Project"}, "ground_state": {"method": "r²SCAN", "program": "our DFT code", "energy_above_hull_meV_per_atom": 46, "magnetic_order": "none"}, "run_times": {"this_property": ["VASP, r²SCAN ground state with its core levels, 2 runs: 26 s (1 atom, 24×24×24 k-mesh) and 1.8 min (8 atoms, 1,024 k-points) on 16 vCPUs (AMD EPYC).", "VASP, r²SCAN ΔSCF core-level binding energy from a ground state and a core-hole run, 2 runs: 4.3 min (27 atoms, 4×4×4 k-mesh) and 23 min (72 atoms, 48 k-points) on 16 vCPUs (AMD EPYC).", "Together these used 7.9 vCPU-hours.", "Its runs, timed or not, include those on its reference."]}}